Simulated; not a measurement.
{"formula": "Na4LiOsO6", "space_group": "C2/m", "property": "Bader charges", "method": {"name": "r²SCAN, with Bader's analysis of the density", "program": "our DFT code", "known_error": "In our tests on over 100 crystals, our DFT code's and VASP's mean charges of an element differed by 0.01 e in the median, and by about 0.3 e at most, in perchlorates, where our DFT code's match a calculation with all the electrons."}, "notes": ["Sites are numbered by element in the order of the structure's list, and are given only where an element's atoms differ by 0.05 e or more.", "A Bader charge is not an oxidation state: in a salt it's usually smaller, and in an alloy it also counts how the atoms share the space.", "Our own script averages the atoms' charges, and gives any maximum of the density on a bond between two like atoms of a non-metal or metalloid to those atoms.", "The values leave out spin–orbit coupling.", "The remaining notes are on the crystal's structure and ground state.", "The magnetic orders were compared without spin–orbit coupling, which is strong on Os, and can change which is lowest.", "r²SCAN can choose the wrong magnetic order, or give one to a crystal that really has none."], "caution": "The crystal's structure or ground state is in some doubt; see the notes after the results.", "values": {"mean_charges_e": {"Na": 0.87, "Li": 0.91, "Os": 2.75, "O": -1.19}, "charges_of_unlike_sites_e": {"O1": -1.1, "O2": -1.23}, "mean_basin_volumes_Å3": {"Na": 7.7, "Li": 3.5, "Os": 9.5, "O": 15.3}}, "structure": {"cell": {"a": 5.603, "b": 9.629, "c": 5.528, "beta": 114.81}, "sites": [["Na", "4g", 0, 0.3201, 0], ["Na", "4h", 0, 0.1689, 0.5], ["Li", "2a", 0, 0, 0], ["Os", "2d", 0, 0.5, 0.5], ["O", "4i", 0.3072, 0, 0.6993], ["O", "8j", 0.2318, 0.362, 0.7339]], "relaxed_in": "r²SCAN", "starting_structure": "a calculated one, made by putting other elements into a structure from the Materials Project or the Crystallography Open Database and relaxing it with the learned potential PET-OMat"}, "ground_state": {"method": "r²SCAN", "program": "our DFT code", "energy_above_hull_meV_per_atom": 7, "magnetic_order": "antiferromagnetic"}, "notes_on_the_results": {"notes": ["The remaining notes are on the crystal's structure and ground state.", "Without a U, the gap in r²SCAN of a compound with moments on an open d shell can be several times too narrow."]}, "run_times": {"this_property": ["Our DFT code, r²SCAN single point with Bader charges (24 atoms, 150 k-points, spin-polarised): 50 s on 16 vCPUs (Intel Xeon)."]}}